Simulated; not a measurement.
{"formula": "Cs3InO3", "space_group": "C2/m", "property": "band gap", "method": {"name": "HSE06, without phonons or spin–orbit coupling, but for the values that name the coupling", "program": "dft", "known_error": "In our tests on 31 oxides and halides of Zn, Cd, Ga, In, Ge, Sn or Sb, HSE06's gap was nearly always narrower than the measured one, by 0.55 eV on average."}, "notes": ["Coordinates of k are in the reciprocal axes of the conventional cell."], "caution": "The crystal's structure or ground state is in some doubt; see the notes after the results.", "structure": {"cell": {"a": 7.877, "b": 12.226, "c": 7.329, "beta": 102.77}, "sites": [["Cs", "4g", 0, 0.1984, 0], ["Cs", "4h", 0, 0.2621, 0.5], ["Cs", "4i", 0.3655, 0, 0.1558], ["In", "4i", 0.1712, 0, 0.6514], ["O", "4i", 0.0996, 0, 0.3537], ["O", "8j", 0.2063, 0.3622, 0.2288]], "relaxed_in": "r²SCAN+rVV10", "starting_structure": "a calculated one from the Open Quantum Materials Database"}, "values": {"band_gap_eV": 3.68, "gap_type": "indirect, but nearly direct", "valence_top_at": "zone-boundary point k = (0, 1, 0.5)", "conduction_bottom_at": "Γ", "least_direct_gap_eV": 3.7, "least_direct_gap_at": "Γ", "band_gap_with_spin_orbit_eV": 3.68}, "ground_state": {"method": "r²SCAN+rVV10", "program": "dft", "energy_above_hull_meV_per_atom": 8, "band_gap_eV": 2.74, "magnetic_order": "none"}, "notes_on_the_results": {"notes": ["Spin–orbit coupling doesn't change the gap in r²SCAN on this structure, and so is taken not to change HSE06's.", "The remaining notes are on the crystal's structure and ground state.", "The crystal lies 8 meV per atom above another structure of this formula, one from the Materials Project in space group P2_1/c."]}, "run_times": {"this_property": ["HSE06 single point with band energies (14 atoms, 30 k-points, bands at 5 k-points): 29 s on 16 vCPUs (Intel Xeon).", "r²SCAN single point (14 atoms, 30 k-points): 12 s on 4 vCPUs (Intel Xeon).", "r²SCAN single point (14 atoms, 5×5×5 k-mesh): 9 s on 16 vCPUs (Intel Xeon).", "r²SCAN single point with band energies (14 atoms, 30 k-points, bands at 76 k-points): 20 s on 16 vCPUs (Intel Xeon).", "r²SCAN single point with band energies (14 atoms, 30 k-points, bands at 27 k-points): 18 s on 4 vCPUs (Intel Xeon).", "r²SCAN+SOC single point with band energies (14 atoms, 30 k-points, with a search for the band edges over many further k-points): 27 s on 16 vCPUs (Intel Xeon).", "Together these used 25 vCPU-minutes.", "Of these, the runs added for a study of the band edges with spin–orbit coupling (methods run: r²SCAN, r²SCAN+SOC) used 17 vCPU-minutes.", "A calculation may also rest on runs that weren't added for it."]}}